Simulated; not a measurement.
{"formula": "ZrTi3Mo2", "space_group": "P4/mmm", "property": "electric field gradients and quadrupole couplings", "method": {"name": "r²SCAN", "program": "dft", "known_error": "In our tests on 74 crystals, 83 quadrupole couplings of various elements lay typically 10% from the measured ones, and within 25% four times in five, though small ones can be far off."}, "notes": ["The gradients are for atoms at rest. Vzz is the tensor's principal value of largest size. A coupling is the size of eQVzz/h, for the isotope's tabulated quadrupole moment Q (Stone, IAEA, INDC(NDS)-0833, 2021). A site's number counts its element's sites in the structure's order."], "caution": "Some of these results are doubtful; see the notes after them.", "values": {"sites": {"Zr": {"Vzz_1e21_V_per_m2": -8.52, "asymmetry": 0.0, "isotope": "91Zr", "quadrupole_coupling_size_MHz": 36.3, "highest_NQR_line_MHz": 10.9}, "Ti1": {"Vzz_1e21_V_per_m2": -2.01, "asymmetry": 0.0, "Vzz_axis": "along c (towards a neighbouring Ti)", "isotope": "49Ti", "quadrupole_coupling_size_MHz": 12.0, "highest_NQR_line_MHz": 2.57}, "Ti2": {"Vzz_1e21_V_per_m2": 3.36, "asymmetry": 0.0, "Vzz_axis": "along c (towards a neighbouring Ti)", "isotope": "49Ti", "quadrupole_coupling_size_MHz": 20.1, "highest_NQR_line_MHz": 4.3}, "Mo": {"Vzz_1e21_V_per_m2": 5.29, "asymmetry": 0.0, "isotope": "95Mo", "quadrupole_coupling_size_MHz": 2.82, "highest_NQR_line_MHz": 0.845}}}, "structure": {"cell": {"a": 3.227, "c": 9.956}, "sites": [["Zr", "1a", 0, 0, 0], ["Ti", "1d", 0.5, 0.5, 0.5], ["Ti", "2h", 0.5, 0.5, 0.2038], ["Mo", "2g", 0, 0, 0.339]], "relaxed_in": "r²SCAN", "starting_structure": "a calculated one from the Alexandria database"}, "ground_state": {"method": "r²SCAN", "program": "dft", "energy_above_hull_meV_per_atom": 83, "magnetic_order": "none"}, "notes_on_the_results": {"notes": ["At Zr and Mo, a coarser mesh of k-points may change the gradient by up to a quarter, or by 0.04 × 10²¹ V/m² where it is small."]}, "run_times": {"this_property": ["r²SCAN single point with electric field gradients (6 atoms, 3,888 k-points): 11 s on 16 vCPUs (AMD EPYC).", "r²SCAN single point with electric field gradients (6 atoms, 1,800 k-points): 13 s on 4 vCPUs (AMD EPYC).", "Together these used 3.8 vCPU-minutes."]}}